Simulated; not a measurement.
{"formula": "Fe3Pd", "space_group": "Fm-3m", "property": "magnetic moments under pressure", "method": {"name": "r²SCAN, from cells of slightly less and more volume with the shape and atoms relaxed, at 0 K", "program": "dft", "known_error": "In our tests of r²SCAN on three strongly magnetic metals, the net moment's fall with pressure was within 12% of the measured one in two of them, but three times too small in YFe₂, and in 29 crystals whose d ln m/d ln V was 1 or more, another meta-GGA found no magnetic order in half, and typically differed by a factor of two in the rest."}, "notes": ["The remaining notes are on the crystal's structure and ground state.", "r²SCAN puts the magnetic metals Cr, Fe and Co too low in energy beside many of their compounds, so one that has been made can seem unstable, most of all where that element is among its competing phases.", "r²SCAN can give a metal moments that are too large, or that the real one lacks, and can choose the wrong order."], "values": {"log_moment_slope_with_log_volume": 0.35, "hydrostatic_bulk_modulus_GPa": 179}, "structure": {"cell": {"a": 5.909}, "sites": [["Fe", "4a", 0, 0, 0], ["Fe", "8c", 0.25, 0.25, 0.25], ["Pd", "4b", 0.5, 0.5, 0.5]], "relaxed_in": "r²SCAN", "starting_structure": "a calculated one from the Open Quantum Materials Database"}, "ground_state": {"method": "r²SCAN", "program": "dft", "energy_above_hull_meV_per_atom": 84, "magnetic_order": "ferromagnetic"}, "notes_on_the_results": {"notes": ["With 2% less and more volume (steps of 0.02 in ln V), and the shape and atoms relaxed, in the same magnetic order, the pressure changes by +3.73 and −3.41 GPa, which is a bulk modulus of 179 GPa.", "The integral of the spin density's size, which is 2.52 μB per atom, changes by −0.71% when squeezed and by +0.67% when stretched, so d ln m/d ln V is 0.35. The net moment changes by −0.046 and +0.041 μB per formula unit.", "The remaining notes are on the crystal's structure and ground state.", "The crystal lies 84 meV per atom above another structure of this formula, one from our own calculations in space group P4/nmm."]}, "run_times": {"this_property": ["r²SCAN relaxation in a fixed cell, 3 runs (4 atoms, 16×16×16 k-mesh, spin-polarised, 1 step): 6 to 9 s each on 16 vCPUs (AMD EPYC), summing to 22 s."]}}